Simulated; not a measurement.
{"formula": "Sc5Sn3", "space_group": "P6_3/mcm", "property": "a calculation that gave no result", "of": "the formation energy and the cohesive energy", "method": {"name": "the RPA on formation and cohesion, starting from the crystal as relaxed in r²SCAN", "program": "VASP 6.6.1", "in_general": "Exact exchange plus correlation in the random-phase approximation (RPA), on r²SCAN's orbitals, for the relaxed crystal, its elements and most free atoms, without vibrations. It takes metals and magnets. In our tests it missed 41 measured formation enthalpies by 0.05 eV per atom on average, and r²SCAN by 0.07. Twelve light insulators' cohesive energies were 0.1 to 0.4 eV per atom below the measurements in Goldzak et al. (2022). VASP gives the exchange and correlation energies. In a second check, our DFT code repeats them for the crystal and most elements, but no free atom. Our own scripts combine and extrapolate runs with several cutoffs, k-meshes, boxes and frozen cores."}, "notes": ["Its times may leave out other runs that it had begun."], "structure": {"cell": {"a": 8.424, "c": 6.094}, "sites": [["Sc", "4d", "1/3", "2/3", 0], ["Sc", "6g", 0.2372, 0, 0.25], ["Sn", "6g", 0.606, 0, 0.25]], "relaxed_in": "r²SCAN", "starting_structure": "a measured one from the Crystallography Open Database"}, "notes_on_the_results": {"notes": ["It was stopped before it finished."]}, "run_times": {"this_calculation": ["Choice of k-meshes, 2 runs: 1 s each on 4 vCPUs (AMD EPYC).", "VASP, r²SCAN ground state (16 atoms, 12×12×12 k-mesh): 54 min on 16 vCPUs (AMD EPYC).", "VASP, RPA@r²SCAN total energy with its ground state, unfinished (16 atoms, 6 k-points, 460 eV cutoff, all bands, 307 eV response cutoff): 20 h on 32 vCPUs (AMD EPYC).", "Together these used 654 vCPU-hours."]}}